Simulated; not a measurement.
{"formula": "Rb3Ho2YS6", "space_group": "C2/m", "property": "electric field gradients and quadrupole couplings", "method": {"name": "r²SCAN+rVV10", "program": "our DFT code", "known_error": "In our tests on 74 crystals, 83 quadrupole couplings of various elements lay typically 10% from the measured ones, and within 25% four times in five, though small ones can be far off."}, "notes": ["The gradients are for atoms at rest. Vzz is the tensor's principal value of largest size. A coupling is the size of eQVzz/h, for the isotope's tabulated quadrupole moment Q (Stone, IAEA, INDC(NDS)-0833, 2021). A site's number counts its element's sites in the structure's order.", "Any hyperfine field from the 4f moments of Ho is left out.", "The remaining notes are on the crystal's structure and ground state.", "Ho is calculated as trivalent, with its 4f electrons held in the core, so their moment and levels are left out. Its PAW file is pslibrary's, regenerated with an added f projector that was set by agreement with VASP.", "The gap in r²SCAN+rVV10 is usually too narrow, but the 4f levels that are left out, above all Pr's and Tb's, can really lie inside a wide gap, and make the real one narrower still."], "structure": {"cell": {"a": 6.974, "b": 12.08, "c": 7.954, "beta": 107}, "sites": [["Rb", "2a", 0, 0, 0], ["Rb", "4g", 0, 0.3336, 0], ["Ho", "4h", 0, 0.1667, 0.5], ["Y", "2d", 0, 0.5, 0.5], ["S", "4i", 0.2294, 0, 0.6932], ["S", "8j", 0.2319, 0.3325, 0.6933]], "relaxed_in": "r²SCAN+rVV10", "starting_structure": "a calculated one from the Alexandria database"}, "values": {"sites": {"Rb1": {"Vzz_1e21_V_per_m2": -7.11, "asymmetry": 0.0, "Vzz_axis": "at 44° to its shortest bond (to S)", "isotope": "87Rb", "quadrupole_coupling_size_MHz": 22.9, "highest_NQR_line_MHz": 11.5}, "Rb2": {"Vzz_1e21_V_per_m2": -7.1, "asymmetry": 0.0, "Vzz_axis": "at 45° to its shortest bond (to S)", "isotope": "87Rb", "quadrupole_coupling_size_MHz": 22.9, "highest_NQR_line_MHz": 11.5}, "Ho": {"Vzz_1e21_V_per_m2": null}, "Y": {"Vzz_1e21_V_per_m2": 2.25, "asymmetry": 0.0}, "S1": {"Vzz_1e21_V_per_m2": -0.149, "asymmetry": 0.28, "isotope": "33S", "quadrupole_coupling_size_MHz": 0.25, "highest_NQR_line_MHz": 0.126}, "S2": {"Vzz_1e21_V_per_m2": -0.145, "asymmetry": 0.3, "isotope": "33S", "quadrupole_coupling_size_MHz": 0.243, "highest_NQR_line_MHz": 0.123}}}, "ground_state": {"method": "r²SCAN+rVV10", "program": "our DFT code", "energy_above_hull_meV_per_atom": 0, "magnetic_order_without_4f_moments": "none"}, "notes_on_the_results": {"notes": ["In 10²¹ V/m², Vzz comes out as +4.32 (asymmetry 0.00) at Ho. That isn't given as a value, since the 4f electrons are frozen as a round shell, which leaves out their own gradient."]}, "run_times": {"this_property": ["Our DFT code, r²SCAN+rVV10 single point with electric field gradients (12 atoms, 120 k-points): 9 s on 16 vCPUs (Intel Xeon)."]}}